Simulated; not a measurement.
{"formula": "CuIn2Se4", "space_group": "C2/m", "property": "orbital make-up of the electronic states", "method": {"name": "r²SCAN+rVV10, with Löwdin's projections of the states", "program": "our DFT code", "known_error": "In our tests on 61 crystals, our DFT code and VASP agreed within 0.05 eV on a centre and 1 point on a share nine times in ten, but another choice of orbitals often changes a share by 10 to 60% of itself, and typically moves a centre by 0.1 eV, or by 0.3 for an early metal's d and 0.7 for a metal's p."}, "notes": ["Our DFT code projects the states on free atoms' orbitals, made orthogonal by Löwdin's method, and our own script averages over energy, so counts and shares are approximate.", "A shell's centre is the mean energy of the middle 80% of its filled states, over all its element's atoms, and its marks are the means around their 10% and 90% points. Its count includes its share of the bonds, so a formally empty shell has one too.", "Energies are from the Fermi level, and states are counted down to −12 eV, or −17 for In 5s, In 5p and Se 4p. A shell may have gaps between its marks, so its centre is a mean and needn't be a level. Weight in a distant band can pull a mark far out, and the centre too.", "Densities of states are of both spins, and are converged to about 5%, except beside narrow peaks and in dips. Those at the Fermi level are averaged over about 0.1 eV, so beside a steep edge they take in its tail.", "The rest of the states lies in shells that aren't named, such as most elements' outer s, or in no orbital, as between the atoms. Most metals' empty p shells aren't projected on, so their neighbours' counts and shares take in part of that weight.", "These states are calculated without spin–orbit coupling, which would split In 5p and Se 4p."], "structure": {"cell": {"a": 12.628, "b": 3.86, "c": 6.987, "beta": 105.14}, "sites": [["Cu", "2a", 0, 0, 0], ["In", "4i", 0.3032, 0, 0.3245], ["Se", "4i", 0.1125, 0, 0.4213], ["Se", "4i", 0.3765, 0, 0.0126]], "relaxed_in": "r²SCAN+rVV10", "starting_structure": "a calculated one from the Alexandria database"}, "values": {"filled_shells": {"Cu 3d": {"electrons_per_atom": 9.6, "centre_eV": -2.57, "lower_mark_eV": -3.8, "upper_mark_eV": -1.4}, "In 5s": {"electrons_per_atom": 1.0, "centre_eV": -6.17, "lower_mark_eV": -12.0, "upper_mark_eV": -2.9}, "In 5p": {"electrons_per_atom": 1.6, "centre_eV": null, "lower_mark_eV": null, "upper_mark_eV": -1.6}, "Se 4p": {"electrons_per_atom": 4.5, "centre_eV": -3.08, "lower_mark_eV": -5.8, "upper_mark_eV": -1.1}}, "states_at_the_fermi_level_per_eV_per_atom": 0.19, "mean_states_per_eV_per_atom_in_ranges_from_the_fermi_level": {"−1.5 to 0 eV": 0.45, "−0.3 to 0 eV": 0.19, "0 to 0.3 eV": 0.26, "0 to 1.5 eV": 0.13}, "shares_at_the_fermi_level_percent": {"Se 4p": 63, "Cu 3d": 25, "In 5p": 4, "In 5s": 2, "the rest": 6}, "states_at_the_fermi_level_per_eV_per_atom_of_its_element": {"Cu 3d": 0.33, "In 5s": 0.015, "In 5p": 0.023, "Se 4p": 0.21}}, "ground_state": {"method": "r²SCAN+rVV10", "program": "our DFT code", "energy_above_hull_meV_per_atom": 74, "magnetic_order": "none"}, "notes_on_the_results": {"notes": ["Part of In 5p lies far down, among the s bands, which pull its lower mark down to −13.6 eV, and can pull its centre too, which comes out at −6.03 eV, so neither is given as a value.", "Within 1.5 eV of the Fermi level the density of states, per eV and atom and averaged over about 0.1 eV, is highest (0.96) at −1.20 eV. Within 1.5 eV of the Fermi level it is lowest (0.004) at +0.85 eV.", "The remaining notes are on the crystal's structure and ground state.", "Another structure of this formula, one from the Materials Project in space group I-4, lies 22 meV per atom below the crystal."]}, "run_times": {"this_property": ["Our DFT code, r²SCAN+rVV10 single point with density of states (7 atoms, 600 k-points, 3,240-point k-mesh for the density of states): 99 s on 16 vCPUs (Intel Xeon)."]}}